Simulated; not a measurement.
{"formula": "ZrMo2", "space_group": "Fd-3m", "property": "the elastic constants, and the bulk, shear and Young's moduli", "method": {"name": "small strains, starting from the crystal as relaxed in vdW-DF2", "program": "VASP 6.6.1", "run_in": "vdW-DF2", "as_run": ["VASP strained the relaxed crystal, in vdW-DF2."], "in_general": "The cell is strained slightly along each independent direction, its atoms are relaxed, and the elastic constants are read from the stresses, in the ground state's own method and magnetic order. The moduli are Hill's means for a dense polycrystal at 0 K. They say how a perfect crystal gives at first, and nothing of when it yields or breaks. Our DFT code, VASP or ABINIT gives the forces and stresses, and our own scripts fit the constants to them. Outside our DFT code they also relax the atoms, and they correct VASP's stress for its cutoff."}, "notes": ["VASP strained the relaxed crystal, in vdW-DF2."], "structure": {"origin_choice": 2, "cell": {"a": 7.754}, "sites": [["Zr", "8a", 0.125, 0.125, 0.125], ["Mo", "16d", 0.5, 0.5, 0.5]], "relaxed_in": "vdW-DF2", "starting_structure": "a measured one from the Crystallography Open Database"}, "values": {"bulk_modulus_in_GPa": 170, "shear_modulus_in_GPa": 50, "Young's_modulus_in_GPa": 136}, "notes_on_the_results": {"notes": ["Elastic constants in GPa (atoms relaxed under strains of about 2%): C₁₁ = 226, C₁₂ = 142, C₄₄ = 56.1.", "A polycrystal, by Hill's mean: bulk modulus 170 GPa, shear modulus 49.9 GPa, Young's modulus 136 GPa, Poisson's ratio 0.37."]}, "run_times": {"this_calculation": ["The learned potential PET-OMat, finite-difference Hessian to precondition DFT's relaxation, 2 runs (6 atoms): 7 s each on 4 vCPUs (AMD EPYC).", "VASP, vdW-DF2 relaxation in a fixed cell for the elastic constants, 2 runs (6 atoms, 13×13×13 k-mesh, 2 steps): 9.3 to 11 min each on 16 vCPUs.", "Together these used 5.4 vCPU-hours."]}}